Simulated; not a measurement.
{"formula": "C5H4O3", "space_group": "P2_12_12_1", "property": "refractive index and optical absorption", "method": {"name": "r²SCAN+rVV10 by independent particles, moved to HSE06's gap, without excitons, local fields, phonons or spin–orbit coupling", "program": "dft", "known_error": "In our tests on three crystals of molecules or rare-gas atoms the refractive index was 6 to 9% too high, partly because their relaxed cells are denser than the measured ones."}, "notes": ["The onsets rest on HSE06's gap, which is too narrow in such crystals, and leave out excitons, which lower a real edge and so take back much of that error, or reverse it. In our two tests, that gap lay 0.3 and 0.4 eV above the measured edge of absorption.", "Coordinates of k are in the reciprocal axes of the conventional cell.", "The remaining notes are on the crystal's structure and ground state.", "In a crystal of molecules, the gap in r²SCAN+rVV10 was typically 35 to 45% narrower than by G₀W₀ in our tests."], "values": {"refractive_index_at_long_wavelengths": 1.66, "electronic_permittivity": 2.77, "refractive_index_at_589_nm": 1.69, "refractive_index_at_589_nm_by_polarisation": {"along a": 1.71, "along b": 1.64, "along c": 1.73}, "birefringence_at_long_wavelengths": 0.092, "birefringence_at_589_nm": 0.089, "abbe_number": 31, "onset_of_direct_absorption_at_1_per_μm_eV": 4.98, "onset_above_band_gap_eV": 0.0, "onset_of_direct_absorption_at_10_per_μm_eV": 5.04, "direct_absorption_at_589_nm_per_μm": 0, "efficiency_of_an_ideal_solar_cell_0.5_μm_thick_by_direct_absorption_percent": 0.0}, "structure": {"cell": {"a": 5.38, "b": 7.132, "c": 12.126}, "sites": [["C", "4a", 0.0055, 0.0946, 0.0342], ["C", "4a", 0.1083, 0.0879, 0.539], ["C", "4a", 0.133, 0.8912, 0.1987], ["C", "4a", 0.142, 0.2322, 0.7059], ["C", "4a", 0.1582, 0.9796, 0.0875], ["H", "4a", 0.0355, 0.3071, 0.2921], ["H", "4a", 0.0476, 0.1408, 0.9512], ["H", "4a", 0.1646, 0.6426, 0.4279], ["H", "4a", 0.1383, 0.9897, 0.2678], ["O", "4a", 0.0032, 0.7109, 0.8866], ["O", "4a", 0.0086, 0.0542, 0.4526], ["O", "4a", 0.0783, 0.3377, 0.7777]], "relaxed_in": "r²SCAN+rVV10", "starting_structure": "a measured one from the Crystallography Open Database"}, "ground_state": {"method": "r²SCAN+rVV10", "program": "dft", "energy_above_hull_meV_per_atom": 247, "magnetic_order": "none"}, "notes_on_the_results": {"notes": ["Every transition is moved up by 1.04 eV, which makes the least direct gap 4.98 eV, as in HSE06. That is also its band gap.", "The transition across r²SCAN+rVV10's least direct gap, at a point near k = (0.47, 0.03, 0.06), is weak: its Kane energy 2|p|²/m is 0.69 eV, as a mean over polarisations (1.4 along a, 0.69 along b and 0.00 along c). Several states lie at each end, and the Kane energy is summed over those at one end. The first transition at that point whose mean Kane energy is 1 eV or more lies 0.13 eV higher. But absorption is strong just above that gap, so the transition across the least direct gap doesn't describe the edge.", "Some polarisation reaches 1 per μm at 4.98 eV, and at 5.07 eV all of them do, a spread of 0.08 eV. By axis, it is first reached at 4.98 eV along a, 4.98 eV along b and 5.07 eV along c.", "Up to 12 eV, the mean ε₂, smoothed by 0.1 eV, has peaks of 3.2 at 5.4 eV, 2.8 at 6.9 eV, 2.4 at 8.2 eV and 2.1 at 9.3 eV.", "The remaining notes are on the crystal's structure and ground state.", "Its volume ends 5% smaller than in the measured structure from which it began. The calculation leaves out thermal and zero-point expansion."]}, "run_times": {"this_property": ["HSE06 single point with band energies (48 atoms, 18 k-points, bands at 8 k-points): 42 s on 16 vCPUs (Intel Xeon).", "r²SCAN+rVV10 single point with independent-particle optics (48 atoms, 40 k-points, 20-point k-mesh for the optics, 198 bands, k·p interpolation between the k-points): 30 s on 16 vCPUs (AMD EPYC).", "r²SCAN+rVV10 single point with independent-particle optics (48 atoms, 40 k-points, 1 k-point for the optics, 72 empty bands): 30 s on 16 vCPUs (Intel Xeon).", "Together these used 27 vCPU-minutes."]}}